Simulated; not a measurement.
{"material": "amorphous SiO₂/largely crystalline HfO₂ with an oxide layer of 50% Ba and 50% Po", "family": "dipole layers between amorphous silica and largely crystalline hafnia", "design": {"dopant": "Ba", "codopant": "Po", "share": 50}, "added_cations_1e14_per_cm2": {"Ba": 3.63, "Po": 3.63}, "method": "Learned potentials made this structure. NEP89 quenched the two films, and PET-MAD relaxed them, and then, with every mass set to 25 u, melted the middle of the stack at 5000 K, held it at 3200 K for 4.5 ps, cooled it to 1400 K in 9 ps and then to 100 K, and relaxed it. r²SCAN at 500 eV (PAW, Γ point, dipole correction) then relaxed it for up to 12 steps, towards 0.12 eV/Å. Atoms tagged 0 stayed where the potentials put them, and those tagged 2 moved as one body. The undoped stacks' and crystalline oxides' values were calculated beforehand in the DFT code, with the same PAW files. A threshold shift is the vacuum step of a blank, which is the same stack with a layer of HfO₂, less this stack's.", "check_against_measurements": "This method missed its check: for six elements, differences between mean shifts were 0.32 V off, where 0.25 was allowed and predicting no change gives 0.44. That supports a large change's direction, and not its size. The other quantities are unchecked. No measured shift was compared for Ba. No measured shift was compared for Po.", "limits": "There is no silicon channel, gate metal or fixed charge, and the layer was put at the interface by hand. The potentials have no explicit long-range electrostatics. PET-MAD's energies favour large dipoles more than r²SCAN's do, so it probably exaggerates differences between layers. The slab's free faces can set its gap. The melt's height is fixed by an assumed volume for each oxide, which the added thickness mostly repeats.", "note": "This is one small glass. Its step scatters from glass to glass by 0.6 to 1.2 V, depending on the layer, so only the mean of many is a prediction. A state's shares are as the DFT code divides it among the atoms, and another division would give other shares.", "zero_of_the_shifts": "The blank only adds HfO₂ to HfO₂, which should shift nothing, yet its vacuum step lies 0.26 ± 0.05 V from that of the stack with no layer, for an unknown cause. So the zero of these shifts is unsure by about that much, and those from the blank were mostly more negative than the measured ones.", "threshold_shift_of_all_cells_V": {"mean": -1.152, "standard_error": 0.073, "cells": 127, "mean_from_the_stack_with_no_layer": -0.888}, "r2SCAN": {"vacuum_step_hafnia_less_silica_eV": 0.132, "slab_gap_eV": 3.318, "highest_filled_state_shares": {"O": 0.92, "Si": 0.0, "Hf": 0.03, "Ba": 0.0, "Po": 0.05}, "lowest_empty_state_shares": {"O": 0.45, "Si": 0.02, "Hf": 0.03, "Ba": 0.01, "Po": 0.49}, "threshold_shift_V": -0.866, "largest_force_left_eV_per_angstrom": 0.168, "dopants": {"Ba": {"effective_coordination_number": 4.93, "oxygen_bond_angstrom": 2.698, "share_of_its_oxygens_on_Si": 0.77, "share_of_its_oxygens_on_Hf": 0.27}, "Po": {"effective_coordination_number": 4.01, "oxygen_bond_angstrom": 2.104, "share_of_its_oxygens_on_Si": 0.25, "share_of_its_oxygens_on_Hf": 0.69}}, "Si_O_Si_bridges": 42, "oxygens_on_one_Si": 12, "O_O_bonds": 0}, "structure_from_the_learned_potentials": {"cell_angstrom": [10.5, 10.5, 30.0], "elements": "O O Si O O O O O O O Si O O O Si Si O O Si Si O O Si Si O O Si O Si Si O Si Si Si Si Si O Si Si O Si O Si O O O O O Si O O O O O O Si O O O O O O O Si O O Si O O O O O O Hf Hf Hf O O O Hf O O O O O Hf O O O Hf Hf Hf O O O Hf O O O O O Hf O O O O O O O Hf O O O O Hf O Hf O O Hf Hf O O O Hf O O O O O Hf O Hf Hf Hf Hf O Hf O O O Hf O Hf O Ba Ba Po O O O Po Ba O Po O O O O Po Ba O O O", "tags": "10100010110100101111011010000011100011111111101011110000100000100001011122112221211122111112122221211212212122121111121221112222222111121112222111111111111111111111", "positions_angstrom": [[8.428, 8.781, 10.183], [10.096, 2.97, 6.27], [0.434, 0.116, 11.38], [10.276, 7.886, 8.393], [8.275, 9.634, 7.75], [0.673, 5.413, 7.512], [6.127, 6.846, 10.32], [6.567, 9.819, 5.605], [1.199, 6.323, 9.978], [10.146, 1.454, 11.066], [7.968, 6.648, 6.619], [8.165, 7.657, 17.078], [10.433, 0.871, 7.815], [6.603, 4.826, 8.611], [6.316, 7.674, 13.277], [10.237, 1.318, 6.26], [9.484, 3.271, 13.952], [4.745, 7.467, 17.358], [8.078, 3.636, 14.799], [2.498, 5.579, 10.596], [8.426, 7.992, 5.763], [3.308, 2.569, 11.334], [0.566, 3.3, 14.519], [3.906, 7.888, 8.169], [3.654, 6.54, 11.088], [9.047, 0.356, 5.636], [1.273, 0.52, 8.646], [5.052, 3.951, 6.789], [8.095, 9.594, 6.137], [8.754, 8.41, 8.702], [5.904, 4.327, 11.177], [4.828, 7.61, 10.835], [3.082, 2.814, 9.756], [2.573, 0.771, 6.106], [4.541, 2.48, 7.24], [5.128, 10.182, 6.27], [1.702, 0.173, 12.406], [7.391, 1.331, 16.98], [8.293, 9.395, 11.684], [7.741, 8.257, 12.733], [5.805, 4.503, 12.805], [5.154, 8.334, 12.261], [2.893, 3.522, 12.599], [2.861, 4.411, 9.532], [2.089, 4.823, 11.964], [2.347, 10.496, 7.541], [7.757, 2.299, 15.712], [4.578, 6.407, 8.02], [6.805, 5.362, 10.184], [8.593, 0.275, 17.104], [4.289, 4.014, 13.281], [8.26, 5.356, 10.723], [7.896, 7.128, 8.188], [5.435, 1.147, 6.952], [3.135, 2.264, 6.444], [9.962, 4.317, 7.232], [7.511, 0.25, 11.629], [4.354, 2.448, 8.847], [2.32, 7.533, 7.93], [6.473, 6.124, 6.262], [8.878, 5.3, 6.509], [1.109, 0.936, 5.425], [4.224, 8.535, 9.64], [0.96, 6.769, 8.406], [9.624, 3.639, 8.679], [4.681, 8.892, 7.155], [5.628, 5.337, 7.413], [1.844, 1.941, 9.224], [3.78, 10.468, 5.346], [2.979, 0.813, 17.23], [9.898, 9.55, 12.12], [0.997, 10.046, 9.905], [5.774, 5.714, 22.643], [7.028, 2.212, 24.225], [1.189, 2.391, 17.41], [5.995, 2.235, 20.417], [8.497, 5.716, 22.83], [5.774, 2.213, 22.643], [5.736, 0.463, 24.599], [3.638, 7.494, 19.148], [5.735, 7.469, 24.599], [4.726, 9.341, 19.135], [7.198, 0.606, 20.704], [2.248, 9.102, 18.914], [0.482, 3.965, 24.591], [9.613, 7.464, 23.118], [0.974, 4.751, 14.942], [9.897, 7.486, 21.0], [7.156, 3.917, 20.495], [3.338, 0.324, 19.301], [8.734, 0.327, 19.266], [7.031, 9.211, 24.225], [4.634, 0.58, 20.967], [3.249, 2.215, 22.839], [5.777, 9.209, 22.641], [9.611, 3.964, 23.117], [0.482, 0.464, 24.592], [7.167, 7.441, 20.748], [8.498, 9.213, 22.831], [4.628, 3.861, 20.986], [5.931, 0.688, 16.695], [4.361, 7.467, 23.129], [9.969, 9.138, 19.01], [8.178, 7.462, 24.648], [2.923, 3.964, 24.651], [4.67, 7.462, 20.934], [5.735, 3.967, 24.6], [1.889, 4.077, 20.743], [8.176, 3.964, 24.643], [1.774, 9.213, 24.224], [9.882, 3.883, 20.716], [0.481, 7.464, 24.592], [8.156, 4.916, 15.73], [2.851, 3.604, 17.225], [6.068, 5.676, 20.528], [10.328, 1.671, 18.818], [0.798, 2.128, 20.598], [0.525, 5.708, 22.635], [7.432, 1.978, 18.506], [1.775, 5.712, 24.223], [7.03, 5.714, 24.224], [4.69, 5.583, 19.115], [6.904, 3.658, 13.637], [3.646, 1.106, 14.57], [9.612, 0.465, 23.119], [3.246, 9.217, 22.839], [2.922, 0.465, 24.654], [3.247, 5.716, 22.837], [0.521, 2.212, 22.637], [8.178, 0.463, 24.646], [4.363, 0.465, 23.13], [9.886, 0.471, 21.011], [8.531, 7.602, 19.235], [0.841, 9.11, 20.514], [6.08, 9.292, 20.569], [4.363, 3.967, 23.128], [6.071, 6.066, 13.164], [3.323, 4.074, 19.269], [6.189, 8.054, 14.831], [0.524, 9.21, 22.637], [8.495, 2.214, 22.83], [1.776, 2.214, 24.223], [2.921, 7.464, 24.652], [0.871, 5.837, 20.508], [2.209, 5.88, 18.844], [7.981, 1.668, 9.558], [10.135, 4.018, 11.213], [6.47, 6.695, 16.53], [4.734, 2.308, 18.77], [7.314, 5.855, 18.76], [1.405, 9.342, 15.068], [4.349, 2.05, 16.444], [9.544, 10.346, 14.819], [2.269, 2.197, 19.24], [2.888, 9.871, 13.898], [7.422, 9.285, 19.066], [9.915, 6.0, 18.998], [1.663, 2.827, 13.365], [0.588, 2.007, 15.534], [8.821, 4.188, 18.866], [0.676, 6.407, 16.608], [1.919, 0.346, 20.795], [0.134, 3.998, 17.645], [1.994, 7.458, 20.807]]}, "structure_after_r2SCAN": {"cell_angstrom": [10.5, 10.5, 30.0], "elements": "O O Si O O O O O O O Si O O O Si Si O O Si Si O O Si Si O O Si O Si Si O Si Si Si Si Si O Si Si O Si O Si O O O O O Si O O O O O O Si O O O O O O O Si O O Si O O O O O O Hf Hf Hf O O O Hf O O O O O Hf O O O Hf Hf Hf O O O Hf O O O O O Hf O O O O O O O Hf O O O O Hf O Hf O O Hf Hf O O O Hf O O O O O Hf O Hf Hf Hf Hf O Hf O O O Hf O Hf O Ba Ba Po O O O Po Ba O Po O O O O Po Ba O O O", "tags": "10100010110100101111011010000011100011111111101011110000100000100001011122112221211122111112122221211212212122121111121221112222222111121112222111111111111111111111", "positions_angstrom": [[8.395, 8.914, 10.154], [10.096, 2.97, 6.27], [0.534, -0.02, 11.403], [10.276, 7.886, 8.393], [8.275, 9.634, 7.75], [0.673, 5.413, 7.512], [6.134, 6.841, 10.304], [6.567, 9.819, 5.605], [1.187, 6.329, 9.973], [10.201, 1.325, 11.19], [7.968, 6.648, 6.619], [7.969, 7.888, 17.015], [10.433, 0.871, 7.815], [6.603, 4.826, 8.611], [6.288, 7.672, 13.226], [10.237, 1.318, 6.26], [9.352, 3.364, 13.86], [4.576, 7.803, 17.221], [8.0, 3.991, 14.649], [2.502, 5.598, 10.583], [8.426, 7.992, 5.763], [3.268, 2.571, 11.326], [0.446, 3.441, 14.402], [3.906, 7.888, 8.169], [3.639, 6.59, 11.05], [9.047, 0.356, 5.636], [1.273, 0.52, 8.646], [5.052, 3.951, 6.789], [8.095, 9.594, 6.137], [8.754, 8.41, 8.702], [5.698, 4.378, 11.147], [4.841, 7.634, 10.809], [3.073, 2.823, 9.747], [2.573, 0.771, 6.106], [4.541, 2.48, 7.24], [5.128, 10.182, 6.27], [1.89, 0.02, 12.305], [7.197, 1.772, 16.916], [8.424, 9.232, 11.772], [7.787, 8.009, 12.649], [5.648, 4.545, 12.776], [5.205, 8.407, 12.187], [2.806, 3.507, 12.583], [2.849, 4.421, 9.518], [2.086, 4.85, 11.941], [2.347, 10.496, 7.541], [7.634, 2.934, 15.854], [4.578, 6.407, 8.02], [6.726, 5.316, 10.197], [8.394, 0.701, 16.992], [4.178, 3.999, 13.311], [8.148, 5.191, 10.814], [7.896, 7.128, 8.188], [5.435, 1.147, 6.952], [3.135, 2.264, 6.444], [9.962, 4.317, 7.232], [7.725, 0.129, 12.019], [4.354, 2.448, 8.847], [2.32, 7.533, 7.93], [6.473, 6.124, 6.262], [8.878, 5.3, 6.509], [1.109, 0.936, 5.425], [4.251, 8.562, 9.613], [0.96, 6.769, 8.406], [9.624, 3.639, 8.679], [4.681, 8.892, 7.155], [5.628, 5.337, 7.413], [1.829, 1.948, 9.22], [3.78, 10.468, 5.346], [2.82, 1.019, 17.114], [10.05, 9.326, 12.088], [1.015, 10.009, 9.869], [5.541, 6.01, 22.553], [6.796, 2.508, 24.134], [0.864, 2.768, 17.337], [5.748, 2.516, 20.344], [8.264, 6.012, 22.74], [5.542, 2.508, 22.552], [5.504, 0.759, 24.509], [3.386, 7.779, 19.032], [5.502, 7.764, 24.509], [4.493, 9.63, 19.044], [6.967, 0.886, 20.616], [2.015, 9.405, 18.821], [0.249, 4.26, 24.501], [9.38, 7.76, 23.027], [0.869, 4.899, 14.75], [9.676, 7.788, 20.897], [6.93, 4.195, 20.452], [3.109, 0.619, 19.203], [8.492, 0.615, 19.184], [6.798, 9.506, 24.134], [4.401, 0.882, 20.865], [3.016, 2.511, 22.749], [5.544, 9.505, 22.551], [9.378, 4.26, 23.026], [0.25, 0.759, 24.502], [6.936, 7.722, 20.665], [8.266, 9.509, 22.741], [4.391, 4.172, 20.877], [5.786, 1.139, 16.46], [4.128, 7.763, 23.039], [9.735, 9.452, 18.926], [7.945, 7.758, 24.557], [2.69, 4.26, 24.561], [4.434, 7.73, 20.807], [5.502, 4.262, 24.51], [1.655, 4.354, 20.616], [7.943, 4.26, 24.553], [1.541, 9.509, 24.134], [9.654, 4.198, 20.724], [0.248, 7.76, 24.502], [8.144, 5.458, 15.204], [2.574, 3.879, 17.125], [5.814, 5.962, 20.436], [9.988, 2.127, 18.8], [0.576, 2.416, 20.533], [0.292, 6.004, 22.545], [7.159, 2.308, 18.476], [1.542, 6.008, 24.133], [6.797, 6.01, 24.134], [4.479, 5.864, 18.964], [6.805, 3.724, 13.54], [3.415, 1.382, 14.492], [9.379, 0.761, 23.028], [3.014, 9.512, 22.748], [2.69, 0.761, 24.564], [3.014, 6.012, 22.747], [0.289, 2.508, 22.547], [7.945, 0.759, 24.556], [4.13, 0.761, 23.04], [9.66, 0.758, 20.908], [8.326, 7.871, 19.185], [0.617, 9.411, 20.427], [5.847, 9.571, 20.473], [4.13, 4.262, 23.037], [5.846, 6.104, 13.161], [3.092, 4.368, 19.157], [6.132, 8.178, 14.739], [0.291, 9.505, 22.546], [8.262, 2.509, 22.74], [1.543, 2.51, 24.133], [2.688, 7.76, 24.562], [0.651, 6.134, 20.413], [1.979, 6.161, 18.749], [8.042, 1.478, 9.783], [10.163, 3.996, 11.126], [6.259, 6.951, 16.498], [4.481, 2.599, 18.678], [7.11, 6.098, 18.705], [1.003, 9.703, 15.004], [4.079, 2.349, 16.351], [9.198, 10.844, 14.59], [1.987, 2.473, 19.096], [2.698, 10.035, 14.126], [7.199, 9.558, 18.973], [9.69, 6.241, 18.926], [1.482, 2.858, 13.236], [0.468, 2.199, 15.463], [8.57, 4.416, 18.916], [-0.013, 6.619, 16.28], [1.695, 0.65, 20.704], [-0.298, 4.28, 17.354], [1.775, 7.757, 20.704]]}, "run_times": ["melt and quench of 2 cells with the learned potential PET-MAD, 64 runs (164 atoms): 2,503 to 6,316 s each on 4 vCPUs (AMD EPYC, Intel Xeon).", "r²SCAN relaxation, 127 runs (164 atoms): 469 to 2,619 s each on 16 vCPUs (AMD EPYC, Intel Xeon).", "HSE06 single point, 4 runs (164 atoms): 750 to 1,124 s each on 16 vCPUs (AMD EPYC, Intel Xeon)."]}